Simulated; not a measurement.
{"formula": "V2CoRhGe2", "space_group": "Pm", "property": "orbital make-up of the electronic states", "method": {"name": "r²SCAN, with Löwdin's projections of the states", "program": "our DFT code", "known_error": "In our tests on 61 crystals, our DFT code and VASP agreed within 0.05 eV on a centre and 1 point on a share nine times in ten, but another choice of orbitals often changes a share by 10 to 60% of itself, and typically moves a centre by 0.1 eV, or by 0.3 for an early metal's d and 0.7 for a metal's p."}, "notes": ["Our DFT code projects the states on free atoms' orbitals, made orthogonal by Löwdin's method, and our own script averages over energy, so counts and shares are approximate.", "A shell's centre is the mean energy of the middle 80% of its filled states, over all its element's atoms, and its marks are the means around their 10% and 90% points. Its count includes its share of the bonds, so a formally empty shell has one too.", "Energies are from the valence-band top, and states are counted down to −12 eV, or −17 for V 3d, Ge 4s and Ge 4p. A shell may have gaps between its marks, so its centre is a mean and needn't be a level. Weight in a distant band can pull a mark far out, and the centre too.", "The shares of the highest filled and the lowest empty state are means over any states that are degenerate with them. Those within 0.3 eV can differ, since a flatter band nearby can outweigh that state.", "The rest of the states lies in shells that aren't named, such as most elements' outer s, or in no orbital, as between the atoms. Most metals' empty p shells aren't projected on, so their neighbours' counts and shares take in part of that weight.", "The remaining notes are on the crystal's structure and ground state.", "r²SCAN puts the magnetic metals Cr, Fe and Co too low in energy beside many of their compounds, so one that has been made can seem unstable, most of all where that element is among its competing phases.", "In an intermetallic compound, boride, carbide or silicide of a transition metal, the gap in r²SCAN can be too wide as well as too narrow."], "values": {"filled_shells": {"V 3d": {"electrons_per_atom": 3.8, "centre_eV": -1.63, "lower_mark_eV": -4.3, "upper_mark_eV": -0.3}, "Co 3d": {"electrons_per_atom": 7.9, "centre_eV": -1.99, "lower_mark_eV": -3.5, "upper_mark_eV": -0.8}, "Rh 4d": {"electrons_per_atom": 8.3, "centre_eV": -3.28, "lower_mark_eV": -4.9, "upper_mark_eV": -1.6}, "Ge 4s": {"electrons_per_atom": 1.4, "centre_eV": -8.96, "lower_mark_eV": -10.0, "upper_mark_eV": -4.9}, "Ge 4p": {"electrons_per_atom": 3.1, "centre_eV": -3.06, "lower_mark_eV": -5.1, "upper_mark_eV": -0.5}}, "shares_within_0.3_eV_of_the_valence_band_top_percent": {"V 3d": 54, "Ge 4p": 18, "Co 3d": 17, "Rh 4d": 7, "the rest": 4}, "shares_within_0.3_eV_of_the_conduction_band_bottom_percent": {"V 3d": 90, "Ge 4p": 4, "Co 3d": 3, "Rh 4d": 1, "the rest": 2}, "shares_of_the_highest_filled_state_percent": {"V 3d": 50, "Co 3d": 29, "Ge 4p": 12, "Rh 4d": 6, "the rest": 4}, "shares_of_the_lowest_empty_state_percent": {"V 3d": 98, "the rest": 1}}, "structure": {"cell": {"a": 6.893, "b": 3.957, "c": 13.185, "beta": 99.64}, "sites": [["V", "1a", 0, 0, 0], ["V", "1a", 0.2397, 0, 0.7494], ["V", "1a", 0.4867, 0, 0.4854], ["V", "1a", 0.7526, 0, 0.2478], ["V", "1b", 0.2335, 0.5, 0.2458], ["V", "1b", 0.4777, 0.5, 0.9927], ["V", "1b", 0.7378, 0.5, 0.7443], ["V", "1b", 0.9878, 0.5, 0.4855], ["Co", "1a", 0.055, 0, 0.1846], ["Co", "1a", 0.2983, 0, 0.9332], ["Co", "1a", 0.8037, 0, 0.4268], ["Co", "1b", 0.2998, 0.5, 0.4257], ["Rh", "1a", 0.5494, 0, 0.6791], ["Rh", "1b", 0.0508, 0.5, 0.6807], ["Rh", "1b", 0.5537, 0.5, 0.1825], ["Rh", "1b", 0.8023, 0.5, 0.9341], ["Ge", "1a", 0.1169, 0, 0.3683], ["Ge", "1a", 0.3556, 0, 0.1178], ["Ge", "1a", 0.6028, 0, 0.8714], ["Ge", "1a", 0.8604, 0, 0.6076], ["Ge", "1b", 0.122, 0.5, 0.8728], ["Ge", "1b", 0.3583, 0.5, 0.6071], ["Ge", "1b", 0.6167, 0.5, 0.3727], ["Ge", "1b", 0.8774, 0.5, 0.1245]], "relaxed_in": "r²SCAN", "starting_structure": "a calculated one from the Open Quantum Materials Database"}, "ground_state": {"method": "r²SCAN", "program": "our DFT code", "energy_above_hull_meV_per_atom": 38, "magnetic_order": "none"}, "run_times": {"this_property": ["Our DFT code, r²SCAN single point with density of states (24 atoms, 120 k-points, 560-point k-mesh for the density of states): 4.5 min on 16 vCPUs (AMD EPYC)."]}}